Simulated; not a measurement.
{"formula": "Pr2SiO4(CN2)", "space_group": "P-1", "property": "infrared spectrum", "method": {"name": "r²SCAN, from the harmonic vibrations at Γ and the Born charges", "program": "our DFT code", "known_error": "In our tests of r²SCAN on 200 measured infrared and Raman lines of 41 crystals, half of the frequencies were within 1.6% and nine in ten within 7%, soft ones worst, but no intensity was compared with a measurement; none of those tests used our PAW files with 4f in the core."}, "notes": ["By symmetry, the optical modes are 30Ag, seen in Raman spectra alone; and 27Au, seen in infrared spectra alone.", "Only a few kinds of bond are examined in naming a mode's motion, so it may also stretch others.", "The lines are at their harmonic, transverse frequencies. Stability away from Γ wasn't calculated. Intensities are areas, averaged over directions and for a mole of the formula as it's written. A relative one has the largest as 100, and is null where symmetry forbids the line. Only the main shares of the kinetic energy are given.", "The remaining notes are on the crystal's structure and ground state.", "Pr is calculated as trivalent, with its 4f electrons held in the core, so their moment and levels are left out. Its PAW file is pslibrary's, regenerated with an added f projector that was set by agreement with VASP.", "Pr's filled 4f level can really lie above the anions' bands, and narrow the gap greatly.", "The gap in r²SCAN is usually too narrow, unless a real 4f level lies inside it."], "values": {"infrared_active_lines": 27, "strongest_line_cm-1": 2044, "its_intensity_km_per_mol": 4143, "total_intensity_km_per_mol": 10063, "highest_polar_longitudinal_frequency_cm-1": 2131, "lines": [{"frequency_cm-1": 63, "symmetry": "Ag", "relative_intensity": null, "raman_active": true, "kinetic_energy": "Pr 80%"}, {"frequency_cm-1": 92, "symmetry": "Ag", "relative_intensity": null, "raman_active": true, "kinetic_energy": "Pr 79%"}, {"frequency_cm-1": 100, "symmetry": "Au", "relative_intensity": 3, "raman_active": false, "kinetic_energy": "N 67%, C 17%", "motion": "shifts CN₂ groups"}, {"frequency_cm-1": 106, "symmetry": "Au", "relative_intensity": 0, "raman_active": false, "kinetic_energy": "Pr 86%"}, {"frequency_cm-1": 107, "symmetry": "Ag", "relative_intensity": null, "raman_active": true, "kinetic_energy": "Pr 79%"}, {"frequency_cm-1": 115, "symmetry": "Ag", "relative_intensity": null, "raman_active": true, "kinetic_energy": "Pr 83%"}, {"frequency_cm-1": 123, "symmetry": "Au", "relative_intensity": 0, "raman_active": false, "kinetic_energy": "Pr 91%"}, {"frequency_cm-1": 134, "symmetry": "Ag", "relative_intensity": null, "raman_active": true, "kinetic_energy": "Pr 73%"}, {"frequency_cm-1": 142, "symmetry": "Au", "relative_intensity": 0, "raman_active": false, "kinetic_energy": "Pr 79%"}, {"frequency_cm-1": 150, "symmetry": "Ag", "relative_intensity": null, "raman_active": true, "kinetic_energy": "Pr 85%"}, {"frequency_cm-1": 170, "symmetry": "Ag", "relative_intensity": null, "raman_active": true, "kinetic_energy": "O 59%, Pr 29%"}, {"frequency_cm-1": 171, "symmetry": "Au", "relative_intensity": 2, "raman_active": false, "kinetic_energy": "O 58%, Pr 22%", "motion": "stretches Pr–O"}, {"frequency_cm-1": 179, "symmetry": "Ag", "relative_intensity": null, "raman_active": true, "kinetic_energy": "N 53%, Pr 25%"}, {"frequency_cm-1": 181, "symmetry": "Au", "relative_intensity": 8, "raman_active": false, "kinetic_energy": "O 41%, N 25%, Pr 19%"}, {"frequency_cm-1": 197, "symmetry": "Ag", "relative_intensity": null, "raman_active": true, "kinetic_energy": "O 78%", "motion": "stretches Pr–O"}, {"frequency_cm-1": 202, "symmetry": "Au", "relative_intensity": 14, "raman_active": false, "kinetic_energy": "O 37%, Pr 25%, N 19%", "motion": "stretches Pr–O"}, {"frequency_cm-1": 221, "symmetry": "Ag", "relative_intensity": null, "raman_active": true, "kinetic_energy": "N 56%, O 23%"}, {"frequency_cm-1": 230, "symmetry": "Ag", "relative_intensity": null, "raman_active": true, "kinetic_energy": "N 36%, O 32%, Pr 15%"}, {"frequency_cm-1": 234, "symmetry": "Au", "relative_intensity": 7, "raman_active": false, "kinetic_energy": "O 65%, N 17%", "motion": "stretches Pr–O"}, {"frequency_cm-1": 245, "symmetry": "Au", "relative_intensity": 0, "raman_active": false, "kinetic_energy": "O 80%", "motion": "turns SiO₄ groups"}, {"frequency_cm-1": 252, "symmetry": "Ag", "relative_intensity": null, "raman_active": true, "kinetic_energy": "O 47%, N 31%"}, {"frequency_cm-1": 260, "symmetry": "Au", "relative_intensity": 3, "raman_active": false, "kinetic_energy": "N 61%, O 23%"}, {"frequency_cm-1": 263, "symmetry": "Ag", "relative_intensity": null, "raman_active": true, "kinetic_energy": "O 62%, Si 16%", "motion": "stretches Pr–O"}, {"frequency_cm-1": 271, "symmetry": "Au", "relative_intensity": 17, "raman_active": false, "kinetic_energy": "O 45%, Pr 23%, N 15%", "motion": "stretches Pr–O"}, {"frequency_cm-1": 281, "symmetry": "Au", "relative_intensity": 2, "raman_active": false, "kinetic_energy": "O 47%, N 28%", "motion": "stretches Pr–O"}, {"frequency_cm-1": 284, "symmetry": "Ag", "relative_intensity": null, "raman_active": true, "kinetic_energy": "O 44%, N 34%", "motion": "stretches Pr–O"}, {"frequency_cm-1": 291, "symmetry": "Ag", "relative_intensity": null, "raman_active": true, "kinetic_energy": "O 37%, N 35%, C 16%", "motion": "stretches Pr–O"}, {"frequency_cm-1": 293, "symmetry": "Au", "relative_intensity": 2, "raman_active": false, "kinetic_energy": "O 48%, N 27%", "motion": "stretches Pr–O"}, {"frequency_cm-1": 298, "symmetry": "Ag", "relative_intensity": null, "raman_active": true, "kinetic_energy": "O 67%", "motion": "stretches Pr–O"}, {"frequency_cm-1": 352, "symmetry": "Au", "relative_intensity": 2, "raman_active": false, "kinetic_energy": "N 57%, O 35%"}, {"frequency_cm-1": 361, "symmetry": "Ag", "relative_intensity": null, "raman_active": true, "kinetic_energy": "N 68%, O 28%", "motion": "turns CN₂ groups"}, {"frequency_cm-1": 380, "symmetry": "Ag", "relative_intensity": null, "raman_active": true, "kinetic_energy": "O 83%", "motion": "bends SiO₄ groups"}, {"frequency_cm-1": 381, "symmetry": "Au", "relative_intensity": 1, "raman_active": false, "kinetic_energy": "O 66%, N 27%", "motion": "bends SiO₄ groups"}, {"frequency_cm-1": 452, "symmetry": "Ag", "relative_intensity": null, "raman_active": true, "kinetic_energy": "O 89%", "motion": "bends SiO₄ groups"}, {"frequency_cm-1": 472, "symmetry": "Au", "relative_intensity": 0, "raman_active": false, "kinetic_energy": "O 90%", "motion": "bends SiO₄ groups"}, {"frequency_cm-1": 482, "symmetry": "Au", "relative_intensity": 4, "raman_active": false, "kinetic_energy": "O 74%, Si 24%", "motion": "bends SiO₄ groups"}, {"frequency_cm-1": 505, "symmetry": "Ag", "relative_intensity": null, "raman_active": true, "kinetic_energy": "O 77%, Si 22%", "motion": "bends SiO₄ groups"}, {"frequency_cm-1": 509, "symmetry": "Au", "relative_intensity": 5, "raman_active": false, "kinetic_energy": "O 76%, Si 22%", "motion": "bends SiO₄ groups"}, {"frequency_cm-1": 518, "symmetry": "Ag", "relative_intensity": null, "raman_active": true, "kinetic_energy": "O 76%, Si 21%", "motion": "bends SiO₄ groups"}, {"frequency_cm-1": 564, "symmetry": "Au", "relative_intensity": 6, "raman_active": false, "kinetic_energy": "O 70%, Si 28%", "motion": "bends SiO₄ groups"}, {"frequency_cm-1": 574, "symmetry": "Ag", "relative_intensity": null, "raman_active": true, "kinetic_energy": "O 75%, Si 23%", "motion": "bends SiO₄ groups"}, {"frequency_cm-1": 656, "symmetry": "Au", "relative_intensity": 1, "raman_active": false, "kinetic_energy": "C 68%, N 32%", "motion": "bends CN₂ groups"}, {"frequency_cm-1": 662, "symmetry": "Ag", "relative_intensity": null, "raman_active": true, "kinetic_energy": "C 68%, N 32%", "motion": "bends CN₂ groups"}, {"frequency_cm-1": 684, "symmetry": "Au", "relative_intensity": 2, "raman_active": false, "kinetic_energy": "C 64%, N 35%", "motion": "bends CN₂ groups"}, {"frequency_cm-1": 684, "symmetry": "Ag", "relative_intensity": null, "raman_active": true, "kinetic_energy": "C 64%, N 35%", "motion": "bends CN₂ groups"}, {"frequency_cm-1": 839, "symmetry": "Au", "relative_intensity": 7, "raman_active": false, "kinetic_energy": "O 76%, Si 24%", "motion": "stretches Si–O"}, {"frequency_cm-1": 845, "symmetry": "Ag", "relative_intensity": null, "raman_active": true, "kinetic_energy": "O 78%, Si 22%", "motion": "stretches Si–O"}, {"frequency_cm-1": 864, "symmetry": "Au", "relative_intensity": 11, "raman_active": false, "kinetic_energy": "O 78%, Si 21%", "motion": "stretches Si–O"}, {"frequency_cm-1": 876, "symmetry": "Au", "relative_intensity": 21, "raman_active": false, "kinetic_energy": "O 58%, Si 41%", "motion": "stretches Si–O antisymmetrically"}, {"frequency_cm-1": 878, "symmetry": "Ag", "relative_intensity": null, "raman_active": true, "kinetic_energy": "O 77%, Si 23%", "motion": "stretches Si–O"}, {"frequency_cm-1": 902, "symmetry": "Ag", "relative_intensity": null, "raman_active": true, "kinetic_energy": "O 59%, Si 40%", "motion": "stretches Si–O antisymmetrically"}, {"frequency_cm-1": 1004, "symmetry": "Ag", "relative_intensity": null, "raman_active": true, "kinetic_energy": "O 57%, Si 43%", "motion": "stretches Si–O antisymmetrically"}, {"frequency_cm-1": 1016, "symmetry": "Au", "relative_intensity": 24, "raman_active": false, "kinetic_energy": "O 59%, Si 41%", "motion": "stretches Si–O antisymmetrically"}, {"frequency_cm-1": 1319, "symmetry": "Au", "relative_intensity": 0, "raman_active": false, "kinetic_energy": "N 100%", "motion": "stretches C–N symmetrically"}, {"frequency_cm-1": 1321, "symmetry": "Ag", "relative_intensity": null, "raman_active": true, "kinetic_energy": "N 100%", "motion": "stretches C–N symmetrically"}, {"frequency_cm-1": 2044, "symmetry": "Au", "relative_intensity": 100, "raman_active": false, "kinetic_energy": "C 72%, N 28%", "motion": "stretches C–N antisymmetrically"}, {"frequency_cm-1": 2056, "symmetry": "Ag", "relative_intensity": null, "raman_active": true, "kinetic_energy": "C 71%, N 29%", "motion": "stretches C–N antisymmetrically"}]}, "structure": {"cell": {"a": 6.485, "b": 6.746, "c": 6.784, "alpha": 86.23, "beta": 72.9, "gamma": 74.18}, "sites": [["Pr", "2i", 0.0455, 0.1786, 0.2149], ["Pr", "2i", 0.4362, 0.2637, 0.6696], ["Si", "2i", 0.457, 0.7988, 0.8126], ["C", "2i", 0.0637, 0.6786, 0.3052], ["O", "2i", 0.2252, 0.9836, 0.8852], ["O", "2i", 0.3632, 0.1111, 0.372], ["O", "2i", 0.3866, 0.6333, 0.697], ["O", "2i", 0.4116, 0.2728, 0.0182], ["N", "2i", 0.0217, 0.4334, 0.76], ["N", "2i", 0.1407, 0.7979, 0.3735]], "relaxed_in": "r²SCAN", "starting_structure": "a calculated one from the Materials Project"}, "ground_state": {"method": "r²SCAN", "program": "our DFT code", "energy_above_hull_meV_per_atom": 0, "magnetic_order_without_4f_moments": "none"}, "notes_on_the_results": {"notes": ["The Born charges, as means over directions and each element's atoms, are 4.06 for Pr, 3.06 for Si, 1.66 for C, −2.10 for O and −2.21 for N. A line's dipole needn't follow from the mean Born charges, since their principal values run from −0.17 to 5.22 for C, from −3.07 to −1.25 for O and from −4.05 to −0.91 for N."]}, "run_times": {"this_property": ["Our DFT code, r²SCAN DFPT Γ-point phonons, permittivity and Born charges with their ground state (20 atoms, 36 k-points, 4×4×4 k-mesh for the field's response in a reduced basis): 12 min on 16 vCPUs (AMD EPYC)."]}}